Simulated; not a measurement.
{"formula": "RhAs3", "space_group": "Im-3", "property": "relaxed structure and ground state", "method": {"name": "vdW-DF-cx", "program": "VASP 6.6.1", "in_general": "The crystal is relaxed with density functional theory in VASP, a plane-wave PAW code, using vdW-DF-cx, a nonlocal van der Waals functional, with spin. DFT starts from a learned potential's guess (PET-MAD or PET-OMat) where that lies near the starting structure, and from the starting structure too where the guess goes far. A few collinear magnetic orders are tried wherever a moment survives, and the relaxation keeps the starting symmetry unless such an order lowers it. All this is at 0 K, for perfectly ordered crystals, without zero-point energy, spin–orbit coupling or a Hubbard U. VASP gives the energies, forces and stresses, and our own optimiser moves the atoms and the cell, with the stress corrected for the finite cutoff."}, "values": {"volume_Å3_per_atom": 19.03, "density_g_per_cm3": 7.15, "formation_energy_eV_per_atom": -0.422, "band_gap_eV": 0.0, "magnetic_order": "none"}, "structure": {"cell": {"a": 8.476}, "sites": [["Rh", "8c", 0.25, 0.25, 0.25], ["As", "24g", 0, 0.1467, 0.3481]], "relaxed_in": "vdW-DF-cx", "starting_structure": "a measured one from the Crystallography Open Database", "before_relaxation": {"space_group": "Im-3", "cell": {"a": 8.451}, "sites": [["Rh", "8c", 0.25, 0.25, 0.25], ["As", "24g", 0, 0.1459, 0.3483]]}}, "measured": ["Measured at an unlisted temperature: a = 8.451 Å (Acta Chemica Scandinavica A 28, 99, 1974; COD 9015095). The relaxed volume is 0.9% larger. In the measured cell, the relaxed fractional coordinates put every atom within 0.01 Å of its measured place."], "notes_on_the_results": {"notes": ["Relaxed RhAs₃: space group Im-3, 16 atoms in the primitive cell, 19.03 Å³ per atom, 7.15 g/cm³", "Neighbours: Rh has 6 As at 2.44 Å [RhAs₆ octahedron, angles 84 to 96°]. As has 2 Rh at 2.44 Å and 2 As at 2.49 and 2.58 Å.", "Formation energy: −0.422 eV per atom, from fcc Rh (space group Fm-3m) and grey As (space group R-3m).", "Magnetism: no moments survive from a start with parallel spins.", "Band gap (vdW-DF-cx): none, or under 0.05 eV, as the valence and conduction bands touch or nearly do. They are at most 0.01 eV apart, and the search goes no further. The density of states at the Fermi level, averaged over about 0.1 eV, is under 0.02 per eV per atom."]}, "run_times": {"this_calculation": ["VASP, vdW-DF-cx single point, 2 runs (16 atoms): 49 s (3×3×3 k-mesh, spin-polarised, light settings) and 2.1 min (6×6×6 k-mesh) on 32 vCPUs.", "The learned potential PET-OMat, finite-difference Hessian to precondition DFT's relaxation (16 atoms): 13 s on 4 vCPUs (AMD EPYC).", "VASP, vdW-DF-cx relaxation (16 atoms, 4×4×4 k-mesh, 3 steps): 2.5 min on 32 vCPUs (Intel Xeon).", "VASP, vdW-DF-cx single point with band energies (16 atoms, 6×6×6 k-mesh, bands at 140 k-points): 7.1 min on 32 vCPUs (Intel Xeon).", "Together these used 6.7 vCPU-hours."]}}